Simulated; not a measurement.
{"formula": "Na3ScU2N6", "space_group": "C2/m", "property": "refractive index and optical absorption", "method": {"name": "r²SCAN by independent particles, moved to HSE06's gap, without excitons, local fields, phonons or spin–orbit coupling", "program": "dft", "known_error": "In our tests on 54 crystals with direct gaps over 1.2 eV, it missed the refractive index measured below the gap by 3% on average, while Abbe numbers were about a quarter too high, and absorption near the edge was often only half the measured."}, "notes": ["With an empty 5f shell, the real absorption can begin far under HSE06's gap. UO₃'s begins about 1 eV under it (Wei et al., Chem. Sci. 16, 6744, 2025), and uranyl salts absorb from 2.5 eV (Skrodzki et al., Sci. Rep. 8, 11629, 2018), though our HSE06 gives UO₂F₂ a gap of 5.0 eV. If p, d or f levels of uranium form a band edge, spin–orbit coupling mixes them, which can brighten a weak or forbidden transition, though not one that parity forbids. r²SCAN misplaces the f levels of uranium, so the transitions from or to them are unreliable.", "The onsets share the error of HSE06's gap. In our three tests on gaps that end in an empty f level, HSE06 without spin–orbit coupling lay 0 to 1.1 eV above the measured optical gap.", "Coordinates of k are in the reciprocal axes of the conventional cell.", "The remaining notes are on the crystal's structure and ground state.", "In our tests against measurement, r²SCAN bound U₂N₃ too strongly, by 0.12 to 0.15 eV per atom, though it had UN's formation energy right.", "The gap in r²SCAN is typically 20 to 30% too narrow, by our tests.", "With spin–orbit coupling a gap in r²SCAN is usually too narrow, so it needn't be nearer the real one than the gap without."], "caution": "Some of these results are doubtful; see the notes after them.", "structure": {"cell": {"a": 5.884, "b": 10.198, "c": 5.927, "beta": 109.3}, "sites": [["Na", "2a", 0, 0, 0], ["Na", "4g", 0, 0.3381, 0], ["Sc", "2d", 0, 0.5, 0.5], ["U", "4h", 0, 0.1668, 0.5], ["N", "4i", 0.2166, 0, 0.6869], ["N", "8j", 0.235, 0.3272, 0.6856]], "relaxed_in": "r²SCAN", "starting_structure": "a calculated one from the Alexandria database"}, "values": {"refractive_index_at_long_wavelengths": 2.51, "electronic_permittivity": 6.32, "refractive_index_at_589_nm": 2.7, "refractive_index_at_589_nm_by_polarisation": {"perpendicular to the ab plane": 2.27, "along b": 2.88, "along a": 2.89}, "birefringence_at_long_wavelengths": 0.504, "birefringence_at_589_nm": 0.616, "abbe_number": 9.5, "onset_of_direct_absorption_at_1_per_μm_eV": 2.89, "onset_above_band_gap_eV": 0.27, "onset_of_direct_absorption_at_10_per_μm_eV": 3.26, "direct_absorption_at_589_nm_per_μm": 0, "efficiency_of_an_ideal_solar_cell_0.5_μm_thick_by_direct_absorption_percent": 5.3}, "ground_state": {"method": "r²SCAN", "program": "dft", "energy_above_hull_meV_per_atom": 0, "magnetic_order": "none"}, "notes_on_the_results": {"notes": ["Every transition is moved up by 1.24 eV, which makes the least direct gap 2.76 eV, as in HSE06. The band gap in HSE06 is 2.62 eV, and without phonons nothing is absorbed between the two.", "The transition across r²SCAN's least direct gap, at the zone-boundary point k = (0, 1, 0.5), is forbidden or nearly so: its Kane energy 2|p|²/m is under 0.01 eV. No transition at that point up to 3.0 eV higher has a mean Kane energy of 1 eV.", "The polarisations' onsets lie close together: their spread, from where one reaches 1 per μm to where all do, is 0.04 eV.", "Up to 10 eV, the mean ε₂, smoothed by 0.1 eV, has 5 peaks, of which the lowest in energy and the most prominent are 5.9 at 3.5 eV, 7.4 at 4.7 eV, 7.8 at 6.4 eV and 6.1 at 9.5 eV.", "Sunlight (AM1.5G) offers 4.8 mA/cm² above the band gap of 2.62 eV, of which a film 500 nm thick on a mirror, with no reflection at its front, absorbs 2.5 by direct transitions. With only the radiative loss of a perfect absorber with that gap, a film's efficiency would be 5.3%.", "Spin–orbit coupling, which is left out, narrows the least direct gap by 0.22 eV, and may move the onsets by as much. The Abbe number would be lower, with the edge so near to blue light."]}, "run_times": {"this_property": ["HSE06 single point with band energies (12 atoms, 100 k-points, bands at 5 k-points): 2.6 min on 16 vCPUs (Intel Xeon).", "r²SCAN single point with independent-particle optics (12 atoms, 96 k-points, 24-point k-mesh for the optics, 114 bands, k·p interpolation between the k-points): 2.1 min on 4 vCPUs (Intel Xeon).", "r²SCAN single point with independent-particle optics (12 atoms, 96 k-points, 1 k-point for the optics, 47 empty bands): 30 s on 4 vCPUs (Intel Xeon).", "Together these used 52 vCPU-minutes."]}}